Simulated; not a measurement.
{"formula": "K2Fe(CO3)(PO4)", "space_group": "P2_1/m", "property": "band gap", "method": {"name": "HSE06, without phonons or spin–orbit coupling", "program": "dft", "known_error": "In our tests on 44 magnetic insulators of 3d metals, HSE06 missed the measured gap, mostly an edge of absorption, by 0.7 eV on average, and was usually too wide."}, "notes": ["Whether the gap is direct is judged in the zone of the magnetic cell, which is twice as large as the crystal's primitive cell and folds its bands.", "Excitations within a partly filled d shell can absorb light far below this gap.", "The remaining notes are on the crystal's structure and ground state.", "r²SCAN+U can choose the wrong magnetic order, or give one to a crystal that really has none."], "structure": {"cell": {"a": 5.493, "b": 6.719, "c": 9.688, "beta": 88.65}, "sites": [["K", "4f", 0.2538, 0.0262, 0.2346], ["Fe", "2e", 0.217, 0.25, 0.6342], ["C", "2e", 0.2594, 0.25, 0.8903], ["P", "2e", 0.7251, 0.25, 0.4359], ["O", "2e", 0.0489, 0.25, 0.8319], ["O", "2e", 0.2905, 0.25, 0.0164], ["O", "2e", 0.44, 0.25, 0.7987], ["O", "2e", 0.4486, 0.25, 0.4768], ["O", "2e", 0.8775, 0.25, 0.568], ["O", "4f", 0.2185, 0.562, 0.6495]], "relaxed_in": "r²SCAN+U (U = 2.5 eV on Fe)", "starting_structure": "a calculated one from the Materials Project"}, "values": {"band_gap_eV": 3.51, "gap_type": "direct", "least_direct_gap_eV": 3.51, "sizes_of_the_largest_moments_within_atomic_spheres_μB": {"Fe": 4.03}}, "ground_state": {"method": "r²SCAN+U", "program": "dft", "energy_above_hull_meV_per_atom": 18, "band_gap_eV": 2.37, "magnetic_order": "antiferromagnetic"}, "run_times": {"this_property": ["HSE06 single point with band energies (48 atoms, 12 k-points, bands at 6 k-points, spin-polarised): 94 s on 32 vCPUs (Intel Xeon)."]}}